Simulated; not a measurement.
{"formula": "BaCaPt8B2", "space_group": "P6/mmm", "property": "Bader charges", "method": {"name": "r²SCAN, with Bader's analysis of the density", "program": "our DFT code", "known_error": "In our tests on over 100 crystals, our DFT code's and VASP's mean charges of an element differed by 0.01 e in the median, and by about 0.3 e at most, in perchlorates, where our DFT code's match a calculation with all the electrons."}, "notes": ["Sites are numbered by element in the order of the structure's list, and are given only where an element's atoms differ by 0.05 e or more.", "A Bader charge is not an oxidation state: in a salt it's usually smaller, and in an alloy it also counts how the atoms share the space.", "Our own script averages the atoms' charges, and gives any maximum of the density on a bond between two like atoms of a non-metal or metalloid to those atoms.", "Electrons between the atoms, as in an electride, count as an atom's unless the density has a maximum there.", "The values leave out spin–orbit coupling."], "structure": {"cell": {"a": 5.557, "c": 7.507}, "sites": [["Ba", "1a", 0, 0, 0], ["Ca", "1b", 0, 0, 0.5], ["Pt", "2c", "1/3", "2/3", 0], ["Pt", "6i", 0.5, 0, 0.3047], ["B", "2d", "1/3", "2/3", 0.5]], "relaxed_in": "r²SCAN", "starting_structure": "a calculated one from the Open Quantum Materials Database"}, "values": {"mean_charges_e": {"Ba": 1.32, "Ca": 1.47, "Pt": -0.44, "B": 0.37}, "charges_of_unlike_sites_e": {"Pt1": -0.4, "Pt2": -0.46}, "mean_basin_volumes_Å3": {"Ba": 22.5, "Ca": 12.6, "Pt": 19.2, "B": 6.2}}, "ground_state": {"method": "r²SCAN", "program": "our DFT code", "energy_above_hull_meV_per_atom": 0, "magnetic_order": "none"}, "run_times": {"this_property": ["Our DFT code, r²SCAN single point with Bader charges (12 atoms, 567 k-points): 57 s on 4 vCPUs (AMD EPYC)."]}}